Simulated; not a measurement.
{"formula": "CsPbPO4", "space_group": "Pnma", "property": "Bader charges", "method": {"name": "r²SCAN, with Bader's analysis of the density", "program": "our DFT code", "known_error": "In our tests on over 100 crystals, our DFT code's and VASP's mean charges of an element differed by 0.01 e in the median, and by about 0.3 e at most, in perchlorates, where our DFT code's match a calculation with all the electrons."}, "notes": ["A Bader charge is not an oxidation state: in a salt it's usually smaller, and in an alloy it also counts how the atoms share the space.", "Our own script averages the atoms' charges, and gives any maximum of the density on a bond between two like atoms of a non-metal or metalloid to those atoms.", "The values leave out spin–orbit coupling.", "The remaining notes are on the crystal's structure and ground state.", "The gap in r²SCAN is typically 20 to 30% too narrow, by our tests.", "With spin–orbit coupling a gap in r²SCAN is usually too narrow, so it needn't be nearer the real one than the gap without."], "values": {"mean_charges_e": {"Cs": 0.89, "Pb": 1.44, "P": 3.84, "O": -1.54}, "mean_basin_volumes_Å3": {"Cs": 34.7, "Pb": 23.7, "P": 2.9, "O": 16.7}}, "structure": {"cell": {"a": 9.956, "b": 5.672, "c": 9.092}, "sites": [["Cs", "4c", 0.0235, 0.25, 0.1492], ["Pb", "4c", 0.1582, 0.25, 0.593], ["P", "4c", 0.3336, 0.25, 0.9129], ["O", "4c", 0.3981, 0.25, 0.7599], ["O", "4c", 0.4432, 0.25, 0.0351], ["O", "8d", 0.2448, 0.0267, 0.9336]], "relaxed_in": "r²SCAN", "starting_structure": "a calculated one from the Materials Project"}, "ground_state": {"method": "r²SCAN", "program": "our DFT code", "energy_above_hull_meV_per_atom": 0, "magnetic_order": "none"}, "run_times": {"this_property": ["Our DFT code, r²SCAN single point with Bader charges (28 atoms, 90 k-points): 23 s on 16 vCPUs (AMD EPYC)."]}}